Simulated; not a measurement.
{"formula": "BaSr2CdBr8", "space_group": "P2/m", "property": "Bader charges", "method": {"name": "r²SCAN+rVV10, with Bader's analysis of the density", "program": "our DFT code", "known_error": "In our tests on over 100 crystals, our DFT code's and VASP's mean charges of an element differed by 0.01 e in the median, and by about 0.3 e at most, in perchlorates, where our DFT code's match a calculation with all the electrons."}, "notes": ["Sites are numbered by element in the order of the structure's list, and are given only where an element's atoms differ by 0.05 e or more.", "A Bader charge is not an oxidation state: in a salt it's usually smaller, and in an alloy it also counts how the atoms share the space.", "Our own script averages the atoms' charges, and gives any maximum of the density on a bond between two like atoms of a non-metal or metalloid to those atoms.", "The remaining notes are on the crystal's structure and ground state.", "The gap of a halide in r²SCAN+rVV10 is typically 25 to 35% too narrow, by our tests."], "values": {"mean_charges_e": {"Ba": 1.58, "Sr": 1.6, "Cd": 1.13, "Br": -0.74}, "charges_of_unlike_sites_e": {"Br1": -0.8, "Br2": -0.73, "Br3": -0.72}, "mean_basin_volumes_Å3": {"Ba": 28.6, "Sr": 19.8, "Cd": 17.3, "Br": 42.2}}, "structure": {"cell": {"a": 6.811, "b": 9.145, "c": 6.926, "beta": 90.08}, "sites": [["Ba", "1a", 0, 0, 0], ["Sr", "2l", 0.5, 0.2627, 0.5], ["Cd", "1b", 0, 0.5, 0], ["Br", "2m", 0.2558, 0, 0.62], ["Br", "2n", 0.2345, 0.5, 0.6623], ["Br", "4o", 0.2433, 0.2811, 0.141]], "relaxed_in": "r²SCAN+rVV10", "starting_structure": "a calculated one from the Alexandria database"}, "ground_state": {"method": "r²SCAN+rVV10", "program": "our DFT code", "energy_above_hull_meV_per_atom": 89, "magnetic_order": "none"}, "run_times": {"this_property": ["Our DFT code, r²SCAN+rVV10 single point with Bader charges (12 atoms, 96 k-points): 17 s on 16 vCPUs (Intel Xeon)."]}}